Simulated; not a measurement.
{"property": "capture of carriers at a defect's level", "host": "α-Al₂O₃", "formula": "Al2O3", "space_group": "R-3c", "defect": "C on a site of Al next to C on a site of Al", "symbol": "C_Al–C_Al", "level": "(-2/-3)", "method": "Every value is calculated by DFT, and not measured, in our plane-wave PAW DFT code. Each is under its method's name: the screened hybrid HSE06; DD-r²SCAN, which is r²SCAN with a share of 1/ε∞ = 0.322 of unscreened exact exchange; the middle-range hybrid HISS; or plain r²SCAN, whose gap is too narrow. The cell has 190 sites, on r²SCAN's lattice, with one mean-value k-point and smooth cutoffs centred on 510 eV (HSE06 and HISS) and 540 eV (DD-r²SCAN and r²SCAN). Each charge's start came from a search of many sites, shapes and spins in r²SCAN and HSE06, on an earlier build. HSE06 relaxed those starts. To find two states that a downhill path joins, one charge's structure is then given the other charge and relaxed. Each method relaxed both states at those spins, and followed each along the line through the minima, with closed shells kept unpolarised. Lower electronic states were searched for at both minima's structures, and not at the other points. The points take a looser SCF tolerance than the default, which moved a test's energy by under 0.2 meV. Where the carrier leaves its orbital on the defect, the difference of the two curves is extended as a straight line. Levels have Kumagai and Oba's correction (Phys. Rev. B 89, 195205), and count from that method's own band edges. The ions beyond the cell are added, as a second vibration that a point charge displaces, to the relaxation energies, Huang–Rhys factors, light, barriers and cross-sections. Cross-sections follow Alkauskas, Yan and Van de Walle (Phys. Rev. B 90, 075202), on each method's anharmonic curves. All take HSE06's electron–phonon coupling with the bands within 26 meV of the edge, uncorrected for the cell's charge, and a point charge's Sommerfeld factor at HSE06's harmonic mean mass. That analysis is by our own code. There is no spin–orbit coupling, dispersion term, vibrational entropy or narrowing of the gap by vibrations.", "lab_check": {"result": "This kind missed most of the marks that were set before it was compared with measurements. Only its levels passed. The figures are HSE06's, mostly for Si, Ge and GaN, and no gate oxide or silicon nitride was checked.", "levels": "Passed in HSE06 and DD-r²SCAN, and missed in the other two. 55 of 57 were found, and missed by 0.13 eV on average (10% of the gap), and by up to 0.67. DD-r²SCAN's missed by 0.13, HISS's by 0.18 and r²SCAN's by 0.28. Differences within a host missed by 0.14 eV, which is 90% of their mean size, though those over 0.2 eV had the right sign in 93% of pairs. The only three in oxides (Ga₂O₃ and ZnO) were all about 0.4 eV too shallow (34 to 71% of their depth). HSE06's gaps of GaN and AlN are 8% too narrow, and the other hybrids' 5 to 16% too wide. Oxides' gaps may be further off.", "relaxation_energies": "Missed. 20 were too large by 0.17 eV on average (53% of the measured mean), as an offset and not a factor, and the other hybrids' were larger still. In GaN about 0.07 eV of that comes from how the measured ones are defined. Changes within a host were good to 28%, and those over 0.1 eV had the right sign in 96% of pairs. Ten phonon energies were 37% too low, largely as they leave out the ions beyond the cell.", "light": "Missed. All 16 energies were too low, by 0.45 eV on average (17%; DD-r²SCAN's missed by 12% and HISS's by 11%) and by up to 1.3 in ZnO, though changes over 0.2 eV within a host all had the right sign. Ten widths in GaN were within 11% on average, but their order was unreliable.", "cross_sections": "Missed badly. 30 of 44 got a value. The 16 that release under three times their relaxation energy were off by a median factor of 10, and by up to 10⁵. The other 14 were off by a median factor of about 6,000, and by up to 10¹⁰ or more, nearly all too low, as were all 7 at attractive centres.", "barriers": "Missed. The cross-sections' own had a value for only 11, which missed by 0.02 eV on average, or as much as their size. Of the 16 classical barriers on the curves, 8 were under 0.1 eV, and the rest were 0.12 to 2.3 eV. So a high barrier or a small cross-section here doesn't show that the real capture is slow."}, "known_error": "A random sample, of 69 levels of 25 defects, was repeated in HSE06 in a cell about twice as large, at one k-point. In gaps over 2 eV the levels moved by 0.3% of the gap on average, the relaxation energies by 1.5% of their mean and the barriers by 5% of theirs. In narrower gaps those were 1.3%, 7% and 27%, the last mostly in a few cases. Cross-sections typically moved under twofold, but at worst by over 10⁵ (in Ge). By the later, fuller set of those repeats, about one in nine distances between the minima, and one in seven Huang–Rhys factors, moved by 10% or more. Searching 26 crossings in all coordinates changed their barriers by about 20% of their mean, and lowered 5 by over 0.1 eV. In a small cell, VASP's HSE06 repeated 172 sums of the two relaxation energies to 0.3% of their mean in the wider gaps, and to 0.5% in the narrower. In one more it ended in another electronic state, and was 55% higher. A barrier that rests on an extended curve is rough. Searching 61 defects again, with three times the random moves, found a lower state at 7 of their 183 stable charges (4%).", "definitions": "Q is the mass-weighted distance along the straight line from the higher charge's minimum (x = 0) to the lower's (x = 1). A charge's relaxation energy is its energy at the other's structure above its own minimum. Its phonon energy is from the cell's curvature along Q about that minimum, and its Huang–Rhys factor counts the phonons in its relaxation. A barrier on the curves is the least classical energy at which the two states meet, with the carrier at its band's edge. Tunnelling or a crossing off the line can make a real activation energy far lower, and a repulsive centre's field adds to it. Marcus's is (released − λ)²/4λ, for the mean relaxation energy λ, where the two are within twofold. A capture is inverted if it releases more than the final charge's relaxation energy. Light's energies are vertical ones, between the level and that band's edge. They're given where they lie in the gap and both charges keep the carrier on the defect, and don't show that it glows. A width is at half height, for a Gaussian. It takes one vibration along the line for all those in the cell, and so is narrower than they would give wherever soft and stiff ones both take part. A cross-section is for direct capture by many phonons alone, into one final structure, and is the coefficient over √(3kT/m), with the density-of-states mass. It leaves out capture through excited or hydrogen-like states, other vibrations, Auger capture and light, so a real one can be far larger. The carrier is taken to be in its band, though many oxides trap holes by themselves. A host's atom between the sites, with an empty site beside it, has sometimes just swung aside by about 1 Å, with its bonds whole. A small v is a vacancy.", "notes_with_values_in_HSE06_unless_they_name_another_method": ["Some of these results are doubtful; see the notes after them."], "band_gap_eV": {"HSE06": 8.11, "DD-r²SCAN": 10.15, "HISS": 9.45, "r²SCAN": 7.15}, "level_above_valence_band_eV": {"HSE06": 4.58, "DD-r²SCAN": 5.53, "HISS": 5.14, "r²SCAN": 3.75}, "distance_between_the_minima_u½Å": {"HSE06": 1.35, "DD-r²SCAN": 1.35, "HISS": 1.34, "r²SCAN": 1.31}, "longest_move_of_an_atom_Å": {"HSE06": 0.09, "DD-r²SCAN": 0.09, "HISS": 0.09, "r²SCAN": 0.1}, "part_of_each_relaxation_energy_from_ions_beyond_the_cell_eV": 0.39, "states": [{"charge": -2, "net_spin_μB": 0, "structure_in_HSE06": "One C lies between the sites, with 2 O at 1.23 to 1.31 Å and 1 C at 1.47 Å. One C lies 0.49 Å from a 4-fold site of O, with 1 O at 1.21 Å, 1 C at 1.47 Å and 1 Al at 1.93 Å. A 6-fold site of Al is empty, 1.27 Å from the C and 1.70 Å from the C. The two empty sites are 2.79 Å apart. Those two atoms are 1.47 Å apart. Of the host's other atoms, these have drawn apart: O–Al from 1.97 to 2.59 Å and Al–O from 1.97 to 2.80 Å.", "relaxation_energy_eV": {"HSE06": 1.35, "DD-r²SCAN": 1.46, "HISS": 1.47, "r²SCAN": 1.21}, "phonon_energy_meV": {"HSE06": 66, "DD-r²SCAN": 70, "HISS": 71, "r²SCAN": 64}, "Huang_Rhys_factor": {"HSE06": 18.0, "DD-r²SCAN": 19.0, "HISS": 19.0, "r²SCAN": 16.0}}, {"charge": -3, "net_spin_μB": 1, "structure_in_HSE06": "One C lies between the sites, with 2 O at 1.29 to 1.37 Å and 1 C at 1.37 Å. A 6-fold site of Al is empty, 2.02 Å from the C and 1.91 Å from the C. A 6-fold site of Al is empty, 1.20 Å from the C and 1.63 Å from the C. The two empty sites are 2.79 Å apart. Those two atoms are 1.37 Å apart. Of the host's other atoms, these have drawn apart: Al–O from 1.97 to 2.80 Å.", "relaxation_energy_eV": {"HSE06": 1.43, "DD-r²SCAN": 1.53, "HISS": 1.54, "r²SCAN": 1.33}, "phonon_energy_meV": {"HSE06": 70, "DD-r²SCAN": 73, "HISS": 74, "r²SCAN": 68}, "Huang_Rhys_factor": {"HSE06": 18.0, "DD-r²SCAN": 19.0, "HISS": 19.0, "r²SCAN": 17.0}}], "electron_capture": {"reaction": "C_Al–C_Al(-2) + e⁻ → C_Al–C_Al(-3)", "centre": "repulsive", "energy_released_eV": {"HSE06": 3.53, "DD-r²SCAN": 4.62, "HISS": 4.31, "r²SCAN": 3.4}, "Marcus's_barrier_eV": {"HSE06": 0.83, "DD-r²SCAN": 1.63, "HISS": 1.3, "r²SCAN": 0.89}, "emitted_light_eV": {"HSE06": 2.1, "DD-r²SCAN": 3.09, "HISS": 2.77, "r²SCAN": 2.07}, "its_width_at_0_K_eV": {"HSE06": 0.8, "DD-r²SCAN": 0.83, "HISS": 0.83, "r²SCAN": 0.78}, "absorbed_light_that_frees_the_carrier_eV": {"HSE06": 4.88, "DD-r²SCAN": 6.08, "HISS": 5.78, "r²SCAN": 4.61}, "direct_multiphonon_cross_section_at_300_K_cm²": {"HSE06": 1e-24, "DD-r²SCAN": "under 1e-24", "HISS": "under 1e-24", "r²SCAN": "under 1e-24"}, "in_HSE06": {"coupling_eV_per_u½Å": 0.022, "coupling_taken_at": "C_Al–C_Al(-3)", "Sommerfeld_factor_at_300_K": 0.00023, "coefficient_at_300_K_cm³_per_s": 1.9e-17, "cross_section_cm²": {"150 K": "under 1e-24", "450 K": 1.2e-23}}}, "hole_capture": {"reaction": "C_Al–C_Al(-3) + h⁺ → C_Al–C_Al(-2)", "centre": "attractive", "energy_released_eV": {"HSE06": 4.58, "DD-r²SCAN": 5.53, "HISS": 5.14, "r²SCAN": 3.75}, "barrier_on_the_curves_eV": {"HSE06": "over 2.5", "DD-r²SCAN": "over 2.5", "HISS": "over 2.5"}, "Marcus's_barrier_eV": {"HSE06": 1.83, "DD-r²SCAN": "over 2.5", "HISS": 2.2, "r²SCAN": 1.21}, "emitted_light_eV": {"HSE06": 3.23, "DD-r²SCAN": 4.07, "HISS": 3.67, "r²SCAN": 2.54}, "its_width_at_0_K_eV": {"HSE06": 0.75, "DD-r²SCAN": 0.8, "HISS": 0.8, "r²SCAN": 0.7}, "absorbed_light_that_frees_the_carrier_eV": {"HSE06": 6.01, "DD-r²SCAN": 7.06, "HISS": 6.68, "r²SCAN": 5.08}, "doubts_on_the_cross_section": "In HSE06 the capture releases over three times its relaxation energy, where one vibration gives far too little, and other routes usually take over. An attractive centre often captures much faster through its hydrogen-like states.", "direct_multiphonon_cross_section_at_300_K_cm²": {"HSE06": "under 1e-24", "DD-r²SCAN": "under 1e-24", "HISS": "under 1e-24", "r²SCAN": 3.4e-23}, "in_HSE06": {"coupling_eV_per_u½Å": 0.022, "coupling_taken_at": "C_Al–C_Al(-2)", "Sommerfeld_factor_at_300_K": 46.0}}, "agreement_between_methods": {"the_level_lies": {"in the gap's upper half": "HSE06, DD-r²SCAN, HISS and r²SCAN"}, "the_lower_barrier_on_the_curves_is": {"the electron's": "HSE06, DD-r²SCAN, HISS and r²SCAN"}, "the_electron's_capture_is": {"inverted": "HSE06, DD-r²SCAN, HISS and r²SCAN"}, "the_hole's_capture_is": {"inverted": "HSE06, DD-r²SCAN, HISS and r²SCAN"}, "range_of_λ_among_the_hybrids_as_percent_of_its_mean": 8}, "atoms_in_HSE06": {"orbital_that_takes_the_carrier": "By Löwdin's projections at x = 0.5 and one k-point, which can make like atoms differ, it has 32% on C1 (mostly p), 21% on C2 (mostly p), 15% on O1 (mostly p), 12% on O2 (mostly p) and 6% on O3 (mostly p), and 0% on the half of the atoms that is furthest from the defect.", "bonds_and_near_distances_that_change_most_Å_from_-2_to_-3": ["O2–Al2 2.275 → 2.121", "C1–C2 1.474 → 1.373", "Al3–O3 1.947 → 1.880", "O3–C1 1.310 → 1.373", "O2–C1 1.230 → 1.291", "O4–Al4 1.888 → 1.831"], "columns": "atom | place at x = 0, in Å from the defect's middle | move to x = 1, in Å | moments at x = 0 and 1, in μB | Bader charges likewise", "nearest_atoms": ["C1 | -0.70 -0.29 0.17 | 0.09 -0.01 0.02 | 0.00 0.32 | 1.65 1.22", "C2 | 0.43 -0.12 -0.77 | 0.01 -0.02 0.08 | 0.00 0.20 | 0.59 0.41", "O1 | 1.47 0.37 -0.41 | 0.05 0.03 0.01 | 0.00 0.15 | -1.32 -1.36", "O2 | -0.81 0.15 1.31 | 0.01 0.06 0.05 | 0.00 0.12 | -1.38 -1.44", "O3 | -1.58 -0.99 -0.50 | -0.01 0.02 0.00 | 0.00 0.06 | -1.45 -1.48", "O4 | -1.65 1.66 -0.84 | -0.05 0.07 -0.01 | 0.00 0.03 | -1.65 -1.69", "O6 | 1.19 3.04 -0.82 | 0.00 0.02 -0.01 | 0.00 0.00 | -1.70 -1.70", "O7 | -0.95 -2.64 1.46 | 0.01 0.00 0.00 | 0.00 0.00 | -1.70 -1.70", "O8 | 0.87 -2.44 -0.95 | 0.04 -0.08 -0.02 | 0.00 0.03 | -1.66 -1.69", "O9 | -0.63 2.88 1.54 | -0.01 0.02 -0.01 | 0.00 0.00 | -1.70 -1.71", "O10 | 1.69 1.65 1.62 | 0.01 0.02 0.01 | 0.00 0.00 | -1.70 -1.70", "Al2 | 0.20 1.68 2.65 | -0.04 -0.04 -0.06 | 0.00 0.00 | 2.59 2.59", "Al3 | -2.37 0.30 -1.73 | 0.04 0.00 0.05 | 0.00 0.01 | 2.58 2.58", "Al4 | -2.25 2.95 -2.08 | -0.02 0.01 0.00 | 0.00 0.00 | 2.58 2.58"]}, "curves_in_HSE06": {"columns": "x | Q in u½Å | the cell's energy in eV above its own minimum, of C_Al–C_Al(-2) | of C_Al–C_Al(-3). Brackets mark a point that the curve leaves out, as one charge's electrons are changing their state there or before it, and a dash one that wasn't obtained.", "points": ["-1.66 | -2.24 | 2.596 | 6.912", "-1.22 | -1.64 | 1.398 | 4.882", "-0.80 | -1.07 | 0.599 | 3.251", "-0.38 | -0.52 | 0.140 | 1.959", "0.00 | 0.00 | 0.000 | 1.036", "0.25 | 0.34 | 0.060 | 0.587", "0.50 | 0.67 | 0.238 | 0.263", "0.75 | 1.01 | 0.536 | 0.066", "1.00 | 1.35 | 0.951 | 0.000", "1.36 | 1.84 | 1.761 | 0.143", "1.74 | 2.35 | 2.854 | 0.605", "2.13 | 2.86 | 4.194 | 1.405", "2.52 | 3.40 | 5.814 | 2.606"]}, "host_crystal": {"primitive_cell_Å": ["-4.7596 0.0000 0.0000", "2.3798 -4.1219 0.0000", "-2.3798 1.3740 4.3321"], "supercell_matrix": [[-2, -3, -1], [0, 2, -1], [3, 0, -1]], "nearest_image_Å": 12.7, "means_over_directions_in_r²SCAN": {"optical_permittivity": 3.1, "static_permittivity": 10.1, "mean_longitudinal_optical_phonon_meV": 108}, "masses_of_one_band_and_valley_in_HSE06": {"electron": {"density_of_states": 0.38, "harmonic_mean": 0.38}, "hole": {"density_of_states": 2.1, "harmonic_mean": 0.9}}}, "notes_on_the_results": {"notes_with_values_in_HSE06_unless_they_name_another_method": ["This C_Al–C_Al(-2) lies 1.57 eV above the lowest that was found at that charge, and so is metastable. The level between the two charges' lowest states is at 6.15 eV from the valence band's edge.", "In C_Al–C_Al(-2), C has left its site.", "In C_Al–C_Al(-3), C has left its site.", "C_Al–C_Al(-3) is never the lowest charge (a negative U), by at least 0.14 eV: -2 and -4 are equal at 6.00 eV from the valence band's edge."]}, "run_times": ["HSE06 relaxation and search for lower electronic states in our DFT code, 4 runs (190 atoms): 19 to 38 s each on one H100.", "HSE06 in our DFT code: both charges' relaxations, the points of both curves, and the searches for lower electronic states (190 atoms): 178 s on one H100.", "HSE06 relaxation of the perfect supercell, and band edges in the primitive cell, in our DFT code (190 atoms): 22 s on one H200.", "HSE06 electron–phonon couplings with the band edges in our DFT code (190 atoms): 112 s on one H100.", "DD-r²SCAN in our DFT code: both charges' relaxations, the points of both curves, and the searches for lower electronic states (190 atoms): 218 s on one H100.", "DD-r²SCAN relaxation of the perfect supercell, and band edges in the primitive cell, in our DFT code (190 atoms): 14 s on one H200.", "HISS in our DFT code: both charges' relaxations, the points of both curves, and the searches for lower electronic states (190 atoms): 219 s on one H100.", "HISS relaxation of the perfect supercell, and band edges in the primitive cell, in our DFT code (190 atoms): 28 s on one H200.", "r²SCAN in our DFT code: both charges' relaxations, the points of both curves, and the searches for lower electronic states (190 atoms): 699 s on 32 vCPUs (Intel Xeon 6975P-C).", "r²SCAN relaxation of the perfect supercell, and band edges in the primitive cell, in our DFT code (190 atoms): 12 s on 32 vCPUs (AMD EPYC)."]}